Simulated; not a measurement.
{"formula": "TaO2", "space_group": "I4_1/a", "property": "dielectric response", "method": {"name": "r²SCAN perturbation theory, at 0 K", "program": "dft"}, "notes": ["In our tests on crystals that have gaps under 1.5 eV and no Pb or Bi, the electronic permittivity was up to 40% off.", "The indices and the reflectance, at normal incidence, hold well below the gap and above the vibrations, and the polarisability is by Clausius and Mossotti's relation. A single permittivity is a mean over directions, and the single index and the reflectance follow from the mean electronic permittivity. The principal indices are listed lowest first, and the birefringence is their spread.", "Tensors have x along a and y in the plane of a and b, and a Born tensor is that of the atom at its site's listed position, with a row for each direction of the field. An element's sites are numbered in the structure's order.", "The listed frequencies are harmonic, at Γ and transverse, with each degenerate set given once. Stability away from Γ wasn't calculated.", "The values leave out spin–orbit coupling."], "caution": "Some of these results are doubtful; see the notes after them.", "structure": {"origin_choice": 2, "cell": {"a": 13.748, "c": 5.946}, "sites": [["Ta", "16f", 0.1152, 0.1244, 0.4745], ["Ta", "16f", 0.1252, 0.3834, 0.2236], ["O", "16f", 0.0121, 0.3742, 0.9901], ["O", "16f", 0.0263, 0.3756, 0.503], ["O", "16f", 0.1249, 0.0246, 0.7488], ["O", "16f", 0.125, 0.012, 0.2574]], "relaxed_in": "r²SCAN", "starting_structure": "a calculated one from the Open Quantum Materials Database"}, "values": {"static_permittivity": 30.2, "electronic_permittivity": 9.11, "ionic_permittivity": 21.1, "refractive_index": 3.02, "principal_refractive_indices": [2.988, 3.034, 3.034], "birefringence": 0.046, "reflectance_below_the_gap": 0.252, "electronic_polarisability_Å3_per_formula_unit": 6.12, "static_permittivity_tensor": [[35.1, 0, 0], [0, 35.1, 0], [0, 0, 20.3]], "electronic_permittivity_tensor": [[9.21, 0, 0], [0, 9.21, 0], [0, 0, 8.93]], "born_charges_e": [{"site": "Ta1", "mean": 5.47, "tensor": [[7.52, -0.01, -0.19], [0.06, 3.76, -0.12], [-0.04, 0.09, 5.14]]}, {"site": "Ta2", "mean": 4.44, "tensor": [[2.67, 0.04, 0.25], [0.01, 7.49, 0.33], [0.13, 0.15, 3.17]]}, {"site": "O1", "mean": -2.04, "tensor": [[-4.09, -0.11, -1.83], [0, -1.31, 0.12], [-0.06, -0.02, -0.72]]}, {"site": "O2", "mean": -2.82, "tensor": [[-3.74, 0.06, 0.42], [-0.05, -1.22, -0.1], [-1.32, 0.2, -3.5]]}, {"site": "O3", "mean": -2.93, "tensor": [[-1.25, -0.04, 0.1], [0.03, -4.18, -0.45], [-0.16, 1.04, -3.35]]}, {"site": "O4", "mean": -2.13, "tensor": [[-1.31, 0.02, -0.13], [-0.09, -4.35, 1.72], [0.02, -0.15, -0.74]]}], "infrared_active_frequencies_cm-1": [78, 82, 112, 138, 144, 166, 174, 188, 207, 237, 239, 250, 255, 267, 279, 292, 305, 318, 347, 385, 394, 417, 427, 444, 470, 474, 581, 587, 599, 628, 722, 726, 764, 770], "permittivity_that_each_adds": [0.22, 0.08, 6.79, 0.01, 0.01, 0.01, 0.0, 0.0, 5.9, 0.47, 0.52, 0.0, 0.0, 0.08, 0.77, 0.13, 3.11, 0.0, 0.0, 0.02, 0.02, 0.05, 0.0, 0.19, 0.02, 0.02, 0.01, 1.89, 0.34, 0.08, 0.11, 0.17, 0.01, 0.01], "other_optical_frequencies_cm-1": [54, 55, 76, 77, 79, 86, 91, 99, 112, 114, 130, 134, 138, 146, 147, 167, 167, 178, 182, 192, 195, 201, 215, 216, 221, 237, 251, 251, 252, 258, 271, 274, 277, 284, 291, 295, 295, 349, 359, 371, 373, 386, 387, 391, 414, 422, 423, 430, 433, 433, 457, 457, 466, 468, 472, 474, 581, 582, 582, 584, 593, 595, 620, 625, 662, 722, 723, 730, 730, 774, 778, 790], "highest_polar_longitudinal_frequency_cm-1": 774}, "ground_state": {"method": "r²SCAN", "program": "dft", "energy_above_hull_meV_per_atom": 44, "magnetic_order": "none"}, "notes_on_the_results": {"notes": ["The k-mesh may be coarse for the vibrations. It wasn't refined further, since a small error in their forces would change the static permittivity by under 4%.", "The least direct gap is only 0.86 eV in r²SCAN, whose gaps are usually too narrow, so the electronic permittivity and the figures that grow with it may be too large. In our tests r²SCAN's ε∞ was 7% above measurement in GaAs, but 29% in Cu₂O, whose band edge has d states.", "Of the 21.1 that the ions add to the mean permittivity, 6.79 comes from the vibration at 112 cm⁻¹ (kinetic energy 79% Ta and 21% O), 5.90 from that at 207 cm⁻¹ (59% O and 41% Ta) and 3.11 from that at 305 cm⁻¹ (84% O and 16% Ta). The lowest vibration that adds 0.1 or more is at 78 cm⁻¹ (94% Ta), and adds 0.22. The polar vibrations' mean frequency, weighted by what each adds and taken over inverse squares, is 162 cm⁻¹.", "The lowest optical vibration's kinetic energy is 93% Ta, and the highest one's 100% O.", "The structure's symmetry forbids piezoelectricity.", "The remaining notes are on the crystal's structure and ground state.", "At its size, the gap in r²SCAN is typically 20 to 40% too narrow, by our tests, and can be under half the real one."], "on_the_method": {"known_error": "In our tests against measurements, in r²SCAN, electronic permittivities over 5, in transition metals' compounds, were typically 16% too high (12 crystals), and static ones from 20 to 40 were 16% off (20, mostly measured at room temperature)."}}, "run_times": {"this_property": ["r²SCAN DFPT Γ-point phonons, permittivity and Born charges with their ground state (48 atoms, 48 k-points, further k-points of its own for the field's response): 6.9 min on 16 vCPUs (Intel Xeon)."]}}